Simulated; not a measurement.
{"formula": "La8Sn5Sb", "space_group": "I-4", "property": "Mössbauer parameters", "of": {"nucleus": "119Sn"}, "method": {"name": "r²SCAN", "program": "dft", "known_error": "In our tests its isomer shifts missed 27 measured ones by 0.12 mm/s on average, and its splittings were typically a quarter off, and too large for tin(II)."}, "notes": ["The parameters are for atoms at rest. Velocities are for the γ ray of 23.87 keV. The splitting has the sign of eQVzz, for the excited level's tabulated quadrupole moment Q of −132 mb (Stone, IAEA, INDC(NDS)-0833, 2021). A site's number counts its element's sites in the structure's order.", "The isomer shift is against CaSnO₃ or SnO₂, from the density at the nucleus by a straight line that is fitted to the measured shifts of 27 sites. How well it ranks similar crystals hasn't been tested.", "Spin–orbit coupling is left out, which can move the gradients at and beside Sn and Sb. In our tests it moved some heavy elements' by next to nothing, and Bi's in Bi₂Se₃ by over half."], "values": {"sites": {"Sn1": {"isomer_shift_mm_per_s": 1.92, "quadrupole_splitting_mm_per_s": -0.47, "Vzz_1e21_V_per_m2": 5.72, "asymmetry": 0, "Vzz_axis": "along c"}, "Sn2": {"isomer_shift_mm_per_s": 1.91, "quadrupole_splitting_mm_per_s": -0.42, "Vzz_1e21_V_per_m2": 5.06, "asymmetry": 0.17, "Vzz_axis": "at right angles to c"}}, "mean_isomer_shift_mm_per_s": 1.91}, "structure": {"cell": {"a": 9.828, "c": 9.819}, "sites": [["La", "8g", 0.0695, 0.319, 0.9433], ["La", "8g", 0.0708, 0.1801, 0.3054], ["Sn", "2a", 0, 0, 0], ["Sn", "8g", 0.1255, 0.2493, 0.6246], ["Sb", "2c", 0, 0.5, 0.25]], "relaxed_in": "r²SCAN", "starting_structure": "a calculated one from the Alexandria database"}, "ground_state": {"method": "r²SCAN", "program": "dft", "energy_above_hull_meV_per_atom": 2, "magnetic_order": "none"}, "notes_on_the_results": {"notes": ["By Löwdin's projections, Sn1's valence shell holds 1.40 s and 3.18 p electrons, of which the p orbital along the axis of Vzz holds 1.05 electrons, and the two across it 1.07 each on average; Sn2's valence shell holds 1.40 s and 3.20 p electrons, of which the p orbital along the axis of Vzz holds 1.07 electrons, and the two across it 1.07 each on average. These counts move charge from anions to cations, so they compare only between sites with like neighbours, and to about 0.03 electron. In our tests an imbalance of under 0.2 electron followed the gradient poorly. In a few test crystals an s electron was worth about +3.6 mm/s of shift, and a p electron −0.4."]}, "run_times": {"this_property": ["r²SCAN single point with electric field gradients, 2 runs (14 atoms): 22 s (192 k-points) and 52 s (500 k-points) on 16 vCPUs (AMD EPYC).", "r²SCAN single point (14 atoms, 192 k-points): 37 s on 16 vCPUs (AMD EPYC).", "Together these used 30 vCPU-minutes."]}}